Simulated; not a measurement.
{"formula": "KYP4O12", "space_group": "C2/c", "property": "band gap", "method": {"name": "HSE06, without phonons or spin–orbit coupling, but for the values that name the coupling", "program": "dft"}, "values": {"band_gap_eV": 7.48, "gap_type": "direct", "valence_top_at": "Γ", "conduction_bottom_at": "Γ", "least_direct_gap_eV": 7.48, "band_gap_with_spin_orbit_eV": 7.48}, "structure": {"cell": {"a": 7.815, "b": 12.323, "c": 10.442, "beta": 111.01}, "sites": [["K", "4e", 0, 0.1838, 0.25], ["Y", "4e", 0, 0.8807, 0.25], ["P", "8f", 0.0426, 0.3283, 0.9977], ["P", "8f", 0.2192, 0.4767, 0.4397], ["O", "8f", 0.057, 0.242, 0.6008], ["O", "8f", 0.0681, 0.4288, 0.9109], ["O", "8f", 0.098, 0.3708, 0.4322], ["O", "8f", 0.1459, 0.011, 0.4177], ["O", "8f", 0.2129, 0.2998, 0.1144], ["O", "8f", 0.2196, 0.0282, 0.6786]], "relaxed_in": "r²SCAN", "starting_structure": "a measured one from the Crystallography Open Database"}, "ground_state": {"method": "r²SCAN", "program": "dft", "energy_above_hull_meV_per_atom": 0, "band_gap_eV": 6.31, "magnetic_order": "none"}, "notes_on_the_results": {"notes": ["Spin–orbit coupling doesn't change the gap in r²SCAN on this structure, and so is taken not to change HSE06's."], "on_the_method": {"known_error": "In our tests on 19 crystals other than halides to which it gave over 6 eV, HSE06 missed the measured gap, mostly an edge of absorption, by 0.65 eV on average, and was usually too narrow."}}, "run_times": {"this_property": ["HSE06 single point with band energies (36 atoms, 12 k-points, bands at 5 k-points): 29 s on 16 vCPUs (AMD EPYC).", "r²SCAN+SOC single point with band energies (36 atoms, 24 k-points, with a search for the band edges over many further k-points): 36 s on 16 vCPUs (AMD EPYC).", "Together these used 17 vCPU-minutes.", "Of these, the runs added for a study of the band edges with spin–orbit coupling (methods run: r²SCAN+SOC) used 9.6 vCPU-minutes.", "A calculation may also rest on runs that weren't added for it."]}}